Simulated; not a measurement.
{"step": "SiCl4* → SiCl3* + Cl*", "covered_by": "(EtCp)*, 3 in the cell, or 1.9 a nm²", "abbreviations": {"EtCp": "ethylcyclopentadienyl, C7H9"}, "face": "CoSi(100)", "about": "Part of a network of reactions for the thermal atomic layer deposition of CoSi on itself. The slab was cut from the crystal at rev-vdW-DF2's lattice (a = 4.419 Å), and is 7.5 Å thick, with its lowest 50% of atoms held and Co and Si outermost. In rev-vdW-DF2 it had the lowest surface energy, by only 1 to 3%, of 29 endings of 6 low-index faces that aren't polar, each in its smallest cell, at chemical potentials midway between those of the film's equilibria with its two neighbouring solids. In rev-vdW-DF2's tests of this slab with Cl, CO and an adatom, a finer k-mesh than the energies' moved an energy of adsorption by up to 0.008 eV (0.5%), a wider cell (where the site was the same) by 0.005 eV (0.3%), and more held layers by 0.01 eV (0.7%), where the percentages are of those energies' mean size. The clean slab has no moment in rev-vdW-DF2, but r²SCAN+rVV10 has a magnetic state that is 20 meV an atom lower, which isn't used.", "method": "Plane-wave PAW DFT in our DFT code. rev-vdW-DF2 made the structures and vibrations, from starts that learned potentials proposed, and r²SCAN+rVV10, optB88-vdW and RPBE are single points on those structures. optB88-vdW is close kin to rev-vdW-DF2, so their agreement shows little. RPBE has no dispersion, so it binds large fragments too weakly, to the slab and to each other. A star marks what is adsorbed. Energies are electronic, with no zero-point energy unless they say so. PET-MAD ran with D3 dispersion. The slab is Co64Si64, with its lowest 64 atoms held, in a cell of 1.56 nm² by 25 Å, with a dipole correction. Its k-mesh is 2×2 shifted for structures and 2×2 shifted for energies, which are extrapolated from a Gaussian smearing of 0.2 eV. Each energy had a search for lower electronic states. rev-vdW-DF2's also tested for a magnet, and the other methods have spin only where it found one. In a bond or a structure the slab's atoms are marked (s) and the layer's (l), and z is from the slab's highest atom under the layer alone. Atoms count as bonded within 1.22 times the sum of their covalent radii plus 0.1 Å, and hollows of different stacking aren't told apart. Wavenumbers are with the slab held still, so by the reduced mass the stretch of a bond to one of its atoms is too low, by up to about half where that atom is much the lighter. The layer is held still too, so the stretch of a heavy atom's bond to one of its light atoms can be several times too low. The layer's copies are spectators, and whatever the equation names is added to them. Every structure has that same count, which stay whole on the slab but are arranged anew, and its energy is taken against the layer alone, as its own search arranged it, which needn't be the lowest way. What is added can squeeze the spectators into the rest of a small cell, which can cost more than on a wide face at this coverage. Only a metal atom that is added, bare or in a complex, may bond to spectators, and not if one of its ligands is their like. Any other bond to one counts as another species, and so as another step. Whether such a layer would form, or last at a process's temperature, isn't tested here. Each reactant and product is at its lowest found, in a cell of its own with the whole layer. But SiCl4* was sought by landing the free molecule, so a lower form may lie behind a barrier. A path may pass through such a form, and the values still count from the given one.", "the_layer_alone_in_rev-vdW-DF2": {"copies_by_their_bonds": {"C to 1 Co (×2); C to 1 Si": 3}}, "search": "The learned potential PET-MAD began 18 scans and 40 guesses with the bonds half made, tried tops in 96 further arrangements of the spectators, and refined the lowest. DFT tried 3 of its lowest paths, and a lower one may exist. Moves between sites, of the spectators too, are taken to be faster than the step.", "known_errors": ["Against 15 barriers of small molecules on Ru, Rh, Ir and NiAl, derived from measurements (three are those of functionals that match molecular beams, one of them RPBE), the mean absolute error was 0.41 eV (46% of the mean size) in rev-vdW-DF2, 0.50 (55%) in r²SCAN+rVV10, 0.35 (39%) in optB88-vdW and 0.16 (18%) in RPBE. On average rev-vdW-DF2 put the 7 from the gas 0.56 eV (77%) too low, the 5 splittings on the surface 0.29 eV (31%) too low and the 3 recombinations 0.28 eV (22%) too high. In rev-vdW-DF2, 29 differences between them of over 0.2 eV (0.87 on average) were 58% off, and 86% had the right sign. So rev-vdW-DF2 missed our pass mark (0.2 eV and 25%, with differences under 50% off and 85% right in sign). RPBE met it. Trends between faces are barely tested. No measured case had a halogen, a precursor or a large ligand, or was on Mo or a silicide.", "That check is of clean faces. Among spectators only two values were checked, water's binding among O on Ru and CO's barrier to burning among O on Rh (with 0.44 of a layer, against the measured 0.5), and the mean absolute error was 0.18 eV (20% of the mean size) in rev-vdW-DF2, 0.33 (37%) in r²SCAN+rVV10, 0.18 (21%) in optB88-vdW and 0.27 (30%) in RPBE. These are too few for a pass.", "A lower arrangement may exist. A fragment that is no step's reactant has seldom had such a start.", "Of 161 random states and tops on covered faces, a search twice as long from another seed found one lower by over 0.1 eV for 29 (18%), by 1.12 eV at most, and only a higher one for 25. It found one for 1 of the 2 that had none.", "In 14 random cases with no spin in the narrower cells, VASP's r²SCAN+rVV10 gave the saddles' heights over their two ends within 0.008 eV of this program's on average (1.0% of their mean size), and 0.04 eV at worst."], "outcome": "The top is a saddle that was converged on DFT's forces, with a negative curvature along its mode. DFT relaxations from its two sides gave the structures before and after it. Those could stop at 0.05 eV/Å, so either may be a shelf and no true minimum. It's the highest point of a path of several stages, not all of which DFT followed. The reactants are still whole on both sides of this saddle, so it only changes how they're bound. A further search went on from there towards the products, and its top lies 1.08 eV lower in rev-vdW-DF2, though that is no converged saddle.", "top_above_the_reactants_eV": {"covered": {"rev-vdW-DF2": 0.41, "r²SCAN+rVV10": 0.49, "optB88-vdW": 0.45, "RPBE": 0.75, "range": "0.34 eV, 65% of their mean size (0.08 eV without RPBE)"}, "clean": {"rev-vdW-DF2": 0.52, "r²SCAN+rVV10": 0.64, "optB88-vdW": 0.57, "RPBE": 0.82}}, "top_above_the_free_molecule_eV": {"covered": {"rev-vdW-DF2": -0.12, "r²SCAN+rVV10": -0.11, "optB88-vdW": -0.25, "RPBE": 1.3, "range": "1.55 eV, 348% of their mean size (0.14 eV without RPBE)", "signs": "differ, but only by RPBE's"}, "clean": {"rev-vdW-DF2": -0.11, "r²SCAN+rVV10": -0.1, "optB88-vdW": -0.15, "RPBE": 1.08}}, "rise_of_the_top_from_the_clean_face_eV": {"rev-vdW-DF2": -0.01, "r²SCAN+rVV10": -0.01, "optB88-vdW": -0.11, "RPBE": 0.22, "range": "0.33 eV, of values near zero (0.10 eV without RPBE)", "signs": "differ, but only by RPBE's"}, "rates": {"about": "By transition-state theory, at kT/h over the highest in free energy of the top and the two sides, with no tunnelling, diffusion or count of equivalent paths. Where two fragments meet, a constant is per site, and is to be multiplied by both coverages. The adsorbate's atoms vibrate harmonically on a rigid slab, with imaginary modes and those under 50 cm⁻¹ raised to that, which understates the entropy of what is loosely bound. They leave out the layer's own vibrations and the entropy of its arrangements. The products apart have no energy here, so no rise to them is counted.", "°C": [200, 300, 400], "forward": {"rev-vdW-DF2_zero_point_change_to_the_top_eV": -0.04, "rev-vdW-DF2_prefactor_over_the_top_at_300_°C_per_s": "3.2e+12", "log10_rate_constant_per_s": {"rev-vdW-DF2": [8.5, 9.2, 9.7], "r²SCAN+rVV10": [7.6, 8.5, 9.1], "optB88-vdW": [8.1, 8.9, 9.4], "RPBE": [4.9, 6.3, 7.2], "range": [3.6, 2.9, 2.5], "range_without_RPBE": [0.9, 0.7, 0.6]}}, "from_the_gas": {"about": "Of an ideal gas that is trapped at every collision, and then either leaves or takes this step, on 15 sites a nm². It assumes a free way to where the path begins, which may be a ready hole in the layer, so the real chance may be orders of magnitude lower.", "collisions_per_site_and_s_at_10_Pa": [6200.0, 5600.0, 5200.0], "log10_chance_per_collision_if_the_way_in_is_free": {"rev-vdW-DF2": [-2.3, -2.3, -2.3], "r²SCAN+rVV10": [-2.4, -2.4, -2.4], "optB88-vdW": [-0.9, -1.2, -1.4], "RPBE": [-17.4, -14.8, -12.9], "range": [16.5, 13.6, 11.5], "range_without_RPBE": [1.5, 1.2, 1.0]}}}, "in_rev-vdW-DF2": {"apart": {"SiCl4*": "Cl to 1 Co", "Cl*": "Cl to 1 Co"}, "along_the_path": {"before": {"eV_against_the_top_on_the_structures_mesh": -0.29, "parting_Cl1–Si2_Å": 2.03, "bonded": "Cl to 1 Co"}, "top": {"eV_against_the_top_on_the_structures_mesh": 0.0, "parting_Cl1–Si2_Å": 2.19, "bonded": "Cl to 1 Co (×2)"}, "after": {"eV_against_the_top_on_the_structures_mesh": -1.2, "parting_Cl1–Si2_Å": 2.43, "bonded": "Cl to 1 Co (×2); Si to 1 Si"}}, "at_the_top": {"bonds_to_the_slab_Å": {"Cl1–Co(s)": [2.39], "Cl5–Co(s)": [2.38]}, "own_bonds_Å": {"Cl1–Si2": 2.19, "Si2–Cl3": 2.06, "Si2–Cl4": 2.07, "Si2–Cl5": 2.19}, "bader_charge_e": -0.32, "bader_charges_e": {"Cl1": -0.67, "Si2": 2.44, "Cl3": -0.71, "Cl4": -0.71, "Cl5": -0.67}, "work_function_eV": {"the_layer_alone": 4.06, "with_it": 4.12}, "wavenumbers_cm-1": "135i 33 50 62 74 94 101 140 150 155 180 217 395 473 539", "to_the_nearest_spectators_Å": ["Cl1–H(l) 2.62", "Cl1–H(l) 2.75", "Cl1–H(l) 3.91"], "structure_Å": "Cl1 0.00 0.00 2.29; Si2 -1.28 1.55 3.17; Cl3 0.07 2.86 4.02; Cl4 -2.29 0.56 4.68; Cl5 -2.79 2.87 2.27; Co(s) 0.13 -0.13 -0.09; Co(s) -2.98 2.98 -0.10; H(l) 1.76 1.88 1.84; H(l) -1.47 -2.28 2.73; H(l) 2.76 -2.17 4.01"}}, "notes": ["Some of the clean face's values are from a cell of another width.", "In RPBE the reactant lies above the free molecule at this structure, so barriers and rates from that state mean little there."], "doubts": ["The barrier to getting through the layer from the gas has no estimate here, and may be what limits this step."], "run_times": ["a search for a fragment's layers with the learned potential PET-MAD (288 atoms): 15,707 s on 16 vCPUs (AMD EPYC).", "anneals by molecular dynamics, and relaxations with a learned potential, and not DFT (176 atoms): 137 s on one shared H100.", "relaxations with a learned potential, and not DFT (176 atoms): 2 s on one shared H100.", "rev-vdW-DF2 relaxation of a slab in our DFT code, 4 runs (176 atoms): 297 to 622 s each on 16 vCPUs (AMD EPYC).", "rev-vdW-DF2 single point on a slab in our DFT code, with a search for lower electronic states, 4 runs (176 to 181 atoms): 99 to 3,667 s each on 16 vCPUs (AMD EPYC, Intel Xeon).", "a search for a fragment's poses with the learned potential PET-MAD (133 atoms): 698 s on 16 vCPUs (AMD EPYC).", "a search for a step's saddles with the learned potential PET-MAD, 3 runs (133 to 181 atoms): 2,093 to 6,074 s each on 16 vCPUs (AMD EPYC, Intel Xeon).", "a search for a fragment's poses among spectators with the learned potential PET-MAD (181 atoms): 579 s on 16 vCPUs (AMD EPYC).", "rev-vdW-DF2 search for a saddle and its ends in our DFT code, with the learned potential PET-MAD choosing the steps, 2 runs (181 atoms): 1,419 to 3,399 s each on 16 vCPUs (AMD EPYC, Intel Xeon).", "r²SCAN+rVV10 single point on a slab in our DFT code, with a search for lower electronic states, 2 runs (176 to 181 atoms): 273 to 337 s each on 16 vCPUs (AMD EPYC, Intel Xeon).", "optB88-vdW single point on a slab in our DFT code, with a search for lower electronic states, 2 runs (176 to 181 atoms): 111 to 208 s each on 16 vCPUs (Intel Xeon).", "RPBE single point on a slab in our DFT code, with a search for lower electronic states, 2 runs (176 to 181 atoms): 51 to 94 s each on 16 vCPUs (AMD EPYC, Intel Xeon).", "rev-vdW-DF2 force constants of an adsorbate by finite differences in our DFT code (181 atoms): 1,319 s on 16 vCPUs (Intel Xeon)."]}